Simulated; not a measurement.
{"formula": "CsCl", "space_group": "Pm-3m", "property": "the elastic constants, and the bulk, shear and Young's moduli", "method": {"name": "small strains, starting from the crystal as relaxed in MS2", "program": "VASP 6.6.1", "run_in": "MS2", "as_run": ["VASP strained the relaxed crystal, in MS2."], "in_general": "The cell is strained slightly along each independent direction, its atoms are relaxed, and the elastic constants are read from the stresses, in the ground state's own method and magnetic order. The moduli are Hill's means for a dense polycrystal at 0 K. They say how a perfect crystal gives at first, and nothing of when it yields or breaks. Our DFT code, VASP or ABINIT gives the forces and stresses, and our own scripts fit the constants to them. Outside our DFT code they also relax the atoms, and they correct VASP's stress for its cutoff."}, "notes": ["VASP strained the relaxed crystal, in MS2."], "structure": {"cell": {"a": 4.141}, "sites": [["Cs", "1a", 0, 0, 0], ["Cl", "1b", 0.5, 0.5, 0.5]], "relaxed_in": "MS2", "starting_structure": "a measured one from the Crystallography Open Database"}, "values": {"bulk_modulus_in_GPa": 17, "shear_modulus_in_GPa": 10, "Young's_modulus_in_GPa": 25}, "notes_on_the_results": {"notes": ["Elastic constants in GPa (atoms relaxed under strains of about 1%): C₁₁ = 36.1, C₁₂ = 7.9, C₄₄ = 8.0.", "A polycrystal, by Hill's mean: bulk modulus 17.3 GPa, shear modulus 10.1 GPa, Young's modulus 25.3 GPa, Poisson's ratio 0.26."]}, "run_times": {"this_calculation": ["The learned potential PET-OMat, finite-difference Hessian to precondition DFT's relaxation, 2 runs (2 atoms): 1 s each on 4 vCPUs (AMD EPYC).", "VASP, MS2 relaxation in a fixed cell for the elastic constants, 2 runs (2 atoms, 256 k-points, 1 step): 29 to 40 s each on 4 vCPUs (AMD EPYC).", "Together these used 4.7 vCPU-minutes."]}}